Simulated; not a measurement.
{"formula": "BiCuOS", "space_group": "P4/nmm", "property": "effective masses", "method": {"name": "r²SCAN without spin–orbit coupling or phonons, as the bare bands' conductivity masses, averaged over each edge's carriers at 300 K", "program": "The DFT code and BoltzTraP2 26.3.1", "known_error": "Without spin–orbit coupling, masses in compounds of Tl, Pb, Bi, Po or At can be far off, and in our tests on two lead chalcogenides were about four times the measured ones or more."}, "notes": ["A carrier's mass is the harmonic mean over directions.", "The distance to the next band is the least at one k-point, among the states within 0.1 eV of the edge.", "Spin–orbit coupling on its heavy atoms can change the masses markedly.", "Coordinates of k are in the reciprocal axes of the conventional cell.", "The remaining notes are on the crystal's structure and ground state.", "The ground state's two gaps alone don't show whether spin–orbit coupling has inverted the bands.", "r²SCAN puts Cu's and Ag's filled d levels too high, so such a compound's gap is typically 0.6 to 1.1 eV too narrow, and can close.", "With spin–orbit coupling a gap in r²SCAN is usually too narrow, unless the bands are inverted, so it needn't be nearer the real one than the gap without."], "structure": {"origin_choice": 2, "cell": {"a": 3.858, "c": 8.624}, "sites": [["Bi", "2c", 0.25, 0.25, 0.3525], ["Cu", "2a", 0.75, 0.25, 0], ["O", "2b", 0.75, 0.25, 0.5], ["S", "2c", 0.25, 0.25, 0.8353]], "relaxed_in": "r²SCAN", "starting_structure": "a calculated one, made by putting other elements into a structure from the Materials Project or the Crystallography Open Database and relaxing it with the learned potential PET-OMat"}, "values": {"electron_mass_mₑ": 0.36, "electron_masses_by_direction_mₑ": {"in the ab plane": 0.26, "along c": 1.2}, "electron_density_of_states_mass_mₑ": 0.42, "effective_density_of_conduction_states_at_300_K_per_cm3": 6.9e+18, "conduction_bottom_at": "Z", "distance_to_the_next_conduction_band_eV": 0.12, "hole_mass_mₑ": 1.1, "hole_masses_by_direction_mₑ": {"in the ab plane": 0.86, "along c": 3.2}, "hole_density_of_states_mass_mₑ": 3.7, "effective_density_of_valence_states_at_300_K_per_cm3": 1.8e+20, "valence_top_at": "near k = (0.16, 0.16, 0)", "distance_to_the_next_valence_band_eV": 0.0}, "ground_state": {"method": "r²SCAN", "program": "dft", "energy_above_hull_meV_per_atom": 0, "magnetic_order": "none"}, "run_times": {"this_property": ["r²SCAN single point with band energies, 3 runs (8 atoms, 192 k-points): from 10 s (bands at 1 k-point) to 14 s (bands at 166 k-points) on 4 vCPUs (AMD EPYC), summing to 35 s.", "r²SCAN single point with band energies, 4 runs (8 atoms, 192 k-points): from 7 s to 9 s (both of those: bands at 320 k-points) on 16 vCPUs (AMD EPYC), summing to 32 s.", "BoltzTraP2, band interpolation and Boltzmann transport (8 atoms, 6 bands, 666 irreducible k-points): 25 s on 4 vCPUs (AMD EPYC).", "Together these used 13 vCPU-minutes."]}}